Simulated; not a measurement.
{"material": "amorphous Mg₀.₆Hf₀.₄O₁.₄ on 4H-SiC", "family": "amorphous insulators on GaN and silicon carbide", "design": {"channel": "4H-SiC", "host": "Mg", "guest": "Hf", "share": 0.4, "nitrogen": 0}, "what": "one periodic stack of amorphous Mg₀.₆Hf₀.₄O₁.₄ and 4H-SiC(0001), with two interfaces", "formula": "Hf18Mg27C120H24O75Si120", "method": "Quenched from the melt with the learned potential PET-MAD, and partly relaxed in r²SCAN with the channel's inner planes held. The barriers use this stack's line-up, HSE06 edges for the channel, and dielectric-dependent PBE0 edges for the vibrating glass. The channel is two mirrored halves, whose backs are capped with hydrogen and face each other across a gap.", "check_against_measurements": {"summary": "Barriers for holes were compared with 18 photoemission values from three groups, mostly of simple oxides on GaN. A change of insulator within one group's values was 0.63 eV off, against 1.03 eV for predicting no change, but among the metal oxides alone it was hardly better than predicting no change. Barriers for electrons failed the same check (1.6 eV off, no better than no change), and oxynitrides, the interface's own dipole and the other properties are unchecked.", "properties": {"barrier for holes": {"bar": "missed, with an error in a change of 0.63 eV, where 0.5 was allowed and predicting no change gives 1.03", "least_change_taken_as_resolved": "0.65 eV"}}, "failed": {"barrier for electrons": "an error in a change of 1.63 eV, against a bar of 0.50 and 1.60 for predicting no change"}}, "caveats": ["The hybrid's gaps of these glasses can miss those of real films by about 2 eV either way. Silica's is 9.9 eV against a measured 8.9 (Afanas'ev and Stesmans, 2000), and MgO's barriers on GaN are 2.3 eV for holes and 0.1 for electrons, against a measured 1.2 and 2.8 (Supardan and colleagues, 2019)."], "why_null": "On GaN, this method put the conduction edge about 3 eV too low for MgO, and 1.5 eV too high for an oxide of Al and Ti, so it gives no barrier for electrons for insulators like those.", "caution": "Some of these results are doubtful; see the notes after them.", "quench_ps": 13.8, "barriers_ev": {"electrons": null, "holes": 2.889}, "r2scan_gap_at_one_k_point_ev": 2.357, "largest_force_left_ev_angstrom": 0.093, "structure_from_learned_potential": {"lattice_angstrom": [[9.228, 5.328, 0.0], [-9.228, 5.328, 0.0], [0.0, 0.0, 45.984]], "sites_fractional": [["Si", 0.0015, 0.5071, 0.5968], ["Si", 0.172, 0.8388, 0.5968], ["Si", 0.0017, 0.0042, 0.5951], ["Si", 0.1672, 0.3364, 0.5939], ["Si", 0.3342, 0.6701, 0.5961], ["Si", 0.3354, 0.171, 0.596], ["Si", 0.4981, 0.5033, 0.5962], ["Si", 0.6722, 0.8365, 0.5956], ["Si", 0.5041, 0.0035, 0.5961], ["Si", 0.6698, 0.3396, 0.5959], ["Si", 0.8344, 0.6673, 0.5965], ["Si", 0.8361, 0.1717, 0.5956], ["C", 0.169, 0.6708, 0.5827], ["C", 0.3371, 0.0042, 0.5824], ["C", 0.1683, 0.1692, 0.5818], ["C", 0.3342, 0.5044, 0.5819], ["C", 0.5028, 0.8355, 0.583], ["C", 0.5022, 0.3383, 0.5826], ["C", 0.668, 0.6676, 0.5827], ["C", 0.8353, 0.0044, 0.5818], ["C", 0.6688, 0.1712, 0.5826], ["C", 0.835, 0.5035, 0.5822], ["C", 0.0018, 0.8353, 0.5832], ["C", 0.0009, 0.3389, 0.5823], ["Si", 0.167, 0.6673, 0.5415], ["Si", 0.3339, 0.0006, 0.5414], ["Si", 0.1669, 0.1667, 0.5409], ["Si", 0.3337, 0.5011, 0.541], ["Si", 0.5002, 0.8336, 0.5414], ["Si", 0.5005, 0.3342, 0.5414], ["Si", 0.6668, 0.6664, 0.5414], ["Si", 0.8335, 0.0008, 0.541], ["Si", 0.6668, 0.1674, 0.5413], ["Si", 0.8336, 0.5006, 0.5412], ["Si", 0.0003, 0.8334, 0.5416], ["Si", 0.9998, 0.3345, 0.5412], ["C", 0.1667, 0.5, 0.5276], ["C", 0.3333, 0.8333, 0.5276], ["C", 0.1667, 1.0, 0.5276], ["C", 0.3333, 0.3333, 0.5276], ["C", 0.5, 0.6667, 0.5276], ["C", 0.5, 0.1667, 0.5276], ["C", 0.6667, 0.5, 0.5276], ["C", 0.8333, 0.8333, 0.5276], ["C", 0.6667, 1.0, 0.5276], ["C", 0.8333, 0.3333, 0.5276], ["C", 0.0, 0.6667, 0.5276], ["C", 0.0, 0.1667, 0.5276], ["Si", 0.1667, 0.5, 0.4864], ["Si", 0.3333, 0.8333, 0.4864], ["Si", 0.1667, 1.0, 0.4864], ["Si", 0.3333, 0.3333, 0.4864], ["Si", 0.5, 0.6667, 0.4864], ["Si", 0.5, 0.1667, 0.4864], ["Si", 0.6667, 0.5, 0.4864], ["Si", 0.8333, 0.8333, 0.4864], ["Si", 0.6667, 1.0, 0.4864], ["Si", 0.8333, 0.3333, 0.4864], ["Si", 0.0, 0.6667, 0.4864], ["Si", 0.0, 0.1667, 0.4864], ["C", 0.1667, 0.6667, 0.4727], ["C", 0.3333, 0.0, 0.4727], ["C", 0.1667, 0.1667, 0.4727], ["C", 0.3333, 0.5, 0.4727], ["C", 0.5, 0.8333, 0.4727], ["C", 0.5, 0.3333, 0.4727], ["C", 0.6667, 0.6667, 0.4727], ["C", 0.8333, 0.0, 0.4727], ["C", 0.6667, 0.1667, 0.4727], ["C", 0.8333, 0.5, 0.4727], ["C", 0.0, 0.8333, 0.4727], ["C", 0.0, 0.3333, 0.4727], ["Si", 0.1667, 0.6667, 0.4317], ["Si", 0.3333, 0.0, 0.4317], ["Si", 0.1667, 0.1667, 0.4317], ["Si", 0.3333, 0.5, 0.4317], ["Si", 0.5, 0.8333, 0.4317], ["Si", 0.5, 0.3333, 0.4317], ["Si", 0.6667, 0.6667, 0.4317], ["Si", 0.8333, 0.0, 0.4317], ["Si", 0.6667, 0.1667, 0.4317], ["Si", 0.8333, 0.5, 0.4317], ["Si", 0.0, 0.8333, 0.4317], ["Si", 0.0, 0.3333, 0.4317], ["C", 1.0, 0.5, 0.4181], ["C", 0.1667, 0.8333, 0.4181], ["C", 0.0, 0.0, 0.4181], ["C", 0.1667, 0.3333, 0.4181], ["C", 0.3333, 0.6667, 0.4181], ["C", 0.3333, 0.1667, 0.4181], ["C", 0.5, 0.5, 0.4181], ["C", 0.6667, 0.8333, 0.4181], ["C", 0.5, 1.0, 0.4181], ["C", 0.6667, 0.3333, 0.4181], ["C", 0.8333, 0.6667, 0.4181], ["C", 0.8333, 0.1667, 0.4181], ["Si", 1.0, 0.5, 0.3769], ["Si", 0.1667, 0.8333, 0.3769], ["Si", 0.0, 0.0, 0.3769], ["Si", 0.1667, 0.3333, 0.3769], ["Si", 0.3333, 0.6667, 0.3769], ["Si", 0.3333, 0.1667, 0.3769], ["Si", 0.5, 0.5, 0.3769], ["Si", 0.6667, 0.8333, 0.3769], ["Si", 0.5, 1.0, 0.3769], ["Si", 0.6667, 0.3333, 0.3769], ["Si", 0.8333, 0.6667, 0.3769], ["Si", 0.8333, 0.1667, 0.3769], ["C", 0.1667, 0.6667, 0.3632], ["C", 0.3333, 0.0, 0.3632], ["C", 0.1667, 0.1667, 0.3632], ["C", 0.3333, 0.5, 0.3632], ["C", 0.5, 0.8333, 0.3632], ["C", 0.5, 0.3333, 0.3632], ["C", 0.6667, 0.6667, 0.3632], ["C", 0.8333, 0.0, 0.3632], ["C", 0.6667, 0.1667, 0.3632], ["C", 0.8333, 0.5, 0.3632], ["C", 0.0, 0.8333, 0.3632], ["C", 0.0, 0.3333, 0.3632], ["H", 0.1667, 0.6667, 0.3399], ["H", 0.3333, 0.0, 0.3399], ["H", 0.1667, 0.1667, 0.3399], ["H", 0.3333, 0.5, 0.3399], ["H", 0.5, 0.8333, 0.3399], ["H", 0.5, 0.3333, 0.3399], ["H", 0.6667, 0.6667, 0.3399], ["H", 0.8333, 0.0, 0.3399], ["H", 0.6667, 0.1667, 0.3399], ["H", 0.8333, 0.5, 0.3399], ["H", 0.0, 0.8333, 0.3399], ["H", 0.0, 0.3333, 0.3399], ["Si", 0.9966, 0.5022, 0.0], ["Si", 0.1648, 0.8333, 0.0004], ["Si", 0.0009, 0.0018, 0.9984], ["Si", 0.1663, 0.3347, 0.9997], ["Si", 0.3287, 0.6659, 0.9998], ["Si", 0.3313, 0.1705, 0.9996], ["Si", 0.5017, 0.5032, 0.9984], ["Si", 0.6652, 0.834, 1.0], ["Si", 0.4962, 0.9996, 0.9993], ["Si", 0.6634, 0.3307, 0.9998], ["Si", 0.8314, 0.6668, 0.9998], ["Si", 0.8316, 0.166, 0.999], ["C", 0.1633, 0.666, 0.0139], ["C", 0.3315, 0.0017, 0.0131], ["C", 0.1651, 0.168, 0.0136], ["C", 0.3333, 0.5017, 0.0132], ["C", 0.4969, 0.8333, 0.0131], ["C", 0.4997, 0.3348, 0.0133], ["C", 0.6669, 0.6683, 0.0135], ["C", 0.8328, 0.001, 0.0132], ["C", 0.664, 0.1647, 0.0131], ["C", 0.83, 0.4993, 0.0133], ["C", 0.9984, 0.8329, 0.0133], ["C", 0.9981, 0.335, 0.0128], ["Si", 0.166, 0.6662, 0.0549], ["Si", 0.3332, 0.0006, 0.0545], ["Si", 0.1663, 0.1668, 0.0545], ["Si", 0.3336, 0.5003, 0.0543], ["Si", 0.4996, 0.8334, 0.0545], ["Si", 0.4999, 0.3337, 0.0544], ["Si", 0.6667, 0.6669, 0.0545], ["Si", 0.8335, 0.0003, 0.0543], ["Si", 0.666, 0.166, 0.0544], ["Si", 0.8327, 0.4999, 0.0547], ["Si", 0.9995, 0.8333, 0.0544], ["Si", 0.9997, 0.3335, 0.0543], ["C", 0.1667, 0.5, 0.0683], ["C", 0.3333, 0.8333, 0.0683], ["C", 0.1667, 1.0, 0.0683], ["C", 0.3333, 0.3333, 0.0683], ["C", 0.5, 0.6667, 0.0683], ["C", 0.5, 0.1667, 0.0683], ["C", 0.6667, 0.5, 0.0683], ["C", 0.8333, 0.8333, 0.0683], ["C", 0.6667, 1.0, 0.0683], ["C", 0.8333, 0.3333, 0.0683], ["C", 0.0, 0.6667, 0.0683], ["C", 0.0, 0.1667, 0.0683], ["Si", 0.1667, 0.5, 0.1095], ["Si", 0.3333, 0.8333, 0.1095], ["Si", 0.1667, 1.0, 0.1095], ["Si", 0.3333, 0.3333, 0.1095], ["Si", 0.5, 0.6667, 0.1095], ["Si", 0.5, 0.1667, 0.1095], ["Si", 0.6667, 0.5, 0.1095], ["Si", 0.8333, 0.8333, 0.1095], ["Si", 0.6667, 1.0, 0.1095], ["Si", 0.8333, 0.3333, 0.1095], ["Si", 0.0, 0.6667, 0.1095], ["Si", 0.0, 0.1667, 0.1095], ["C", 0.1667, 0.6667, 0.1232], ["C", 0.3333, 0.0, 0.1232], ["C", 0.1667, 0.1667, 0.1232], ["C", 0.3333, 0.5, 0.1232], ["C", 0.5, 0.8333, 0.1232], ["C", 0.5, 0.3333, 0.1232], ["C", 0.6667, 0.6667, 0.1232], ["C", 0.8333, 0.0, 0.1232], ["C", 0.6667, 0.1667, 0.1232], ["C", 0.8333, 0.5, 0.1232], ["C", 0.0, 0.8333, 0.1232], ["C", 0.0, 0.3333, 0.1232], ["Si", 0.1667, 0.6667, 0.1643], ["Si", 0.3333, 0.0, 0.1643], ["Si", 0.1667, 0.1667, 0.1643], ["Si", 0.3333, 0.5, 0.1643], ["Si", 0.5, 0.8333, 0.1643], ["Si", 0.5, 0.3333, 0.1643], ["Si", 0.6667, 0.6667, 0.1643], ["Si", 0.8333, 0.0, 0.1643], ["Si", 0.6667, 0.1667, 0.1643], ["Si", 0.8333, 0.5, 0.1643], ["Si", 0.0, 0.8333, 0.1643], ["Si", 0.0, 0.3333, 0.1643], ["C", 1.0, 0.5, 0.1778], ["C", 0.1667, 0.8333, 0.1778], ["C", 0.0, 0.0, 0.1778], ["C", 0.1667, 0.3333, 0.1778], ["C", 0.3333, 0.6667, 0.1778], ["C", 0.3333, 0.1667, 0.1778], ["C", 0.5, 0.5, 0.1778], ["C", 0.6667, 0.8333, 0.1778], ["C", 0.5, 1.0, 0.1778], ["C", 0.6667, 0.3333, 0.1778], ["C", 0.8333, 0.6667, 0.1778], ["C", 0.8333, 0.1667, 0.1778], ["Si", 1.0, 0.5, 0.219], ["Si", 0.1667, 0.8333, 0.219], ["Si", 0.0, 0.0, 0.219], ["Si", 0.1667, 0.3333, 0.219], ["Si", 0.3333, 0.6667, 0.219], ["Si", 0.3333, 0.1667, 0.219], ["Si", 0.5, 0.5, 0.219], ["Si", 0.6667, 0.8333, 0.219], ["Si", 0.5, 1.0, 0.219], ["Si", 0.6667, 0.3333, 0.219], ["Si", 0.8333, 0.6667, 0.219], ["Si", 0.8333, 0.1667, 0.219], ["C", 0.1667, 0.6667, 0.2327], ["C", 0.3333, 0.0, 0.2327], ["C", 0.1667, 0.1667, 0.2327], ["C", 0.3333, 0.5, 0.2327], ["C", 0.5, 0.8333, 0.2327], ["C", 0.5, 0.3333, 0.2327], ["C", 0.6667, 0.6667, 0.2327], ["C", 0.8333, 0.0, 0.2327], ["C", 0.6667, 0.1667, 0.2327], ["C", 0.8333, 0.5, 0.2327], ["C", 0.0, 0.8333, 0.2327], ["C", 0.0, 0.3333, 0.2327], ["H", 0.1667, 0.6667, 0.256], ["H", 0.3333, 0.0, 0.256], ["H", 0.1667, 0.1667, 0.256], ["H", 0.3333, 0.5, 0.256], ["H", 0.5, 0.8333, 0.256], ["H", 0.5, 0.3333, 0.256], ["H", 0.6667, 0.6667, 0.256], ["H", 0.8333, 0.0, 0.256], ["H", 0.6667, 0.1667, 0.256], ["H", 0.8333, 0.5, 0.256], ["H", 0.0, 0.8333, 0.256], ["H", 0.0, 0.3333, 0.256], ["O", 0.2177, 0.8734, 0.91], ["O", 0.5098, 0.1853, 0.6758], ["O", 0.3231, 0.8998, 0.69], ["Mg", 0.4141, 0.0945, 0.7114], ["Hf", 0.2619, 0.0661, 0.7735], ["Mg", 0.0035, 0.3358, 0.9455], ["O", 0.4595, 0.1423, 0.9077], ["O", 0.9924, 0.9917, 0.8008], ["Mg", 0.3593, 0.446, 0.7659], ["O", 0.9992, 0.527, 0.632], ["O", 0.1397, 0.035, 0.8732], ["O", 0.5681, 0.9172, 0.734], ["Hf", 0.7003, 0.4604, 0.7367], ["Hf", 0.0427, 0.6435, 0.7654], ["O", 0.1604, 0.5075, 0.8584], ["O", 0.3201, 0.6759, 0.964], ["O", 0.6762, 0.3475, 0.6322], ["Mg", 0.3264, 0.021, 0.943], ["Mg", 0.9709, 0.4577, 0.8825], ["O", 0.3295, 0.1766, 0.964], ["O", 0.1912, 0.3831, 0.7394], ["O", 0.0602, 0.5995, 0.8049], ["O", 0.3847, 0.5332, 0.8064], ["O", 0.6621, 0.8313, 0.9643], ["Hf", 0.8581, 0.8407, 0.6587], ["O", 0.9514, 0.0291, 0.6857], ["O", 0.6141, 0.9703, 0.9112], ["Hf", 0.1666, 0.6825, 0.9346], ["Hf", 0.6902, 0.1905, 0.6603], ["Hf", 0.8968, 0.552, 0.668], ["O", 0.4785, 0.4957, 0.6321], ["O", 0.9938, 0.0079, 0.6308], ["O", 0.0842, 0.8524, 0.7595], ["Mg", 0.5032, 0.826, 0.9433], ["O", 0.1668, 0.3368, 0.9642], ["O", 0.833, 0.1755, 0.9634], ["Mg", 0.0076, 0.183, 0.6541], ["Mg", 0.3513, 0.0203, 0.6525], ["Hf", 0.0216, 0.8348, 0.8907], ["O", 0.8404, 0.1788, 0.6315], ["O", 0.6718, 0.3271, 0.9637], ["O", 0.9982, 0.9931, 0.9637], ["Mg", 0.7005, 0.8839, 0.8869], ["Mg", 0.856, 0.5771, 0.8303], ["Hf", 0.6455, 0.1034, 0.7552], ["O", 0.6585, 0.4618, 0.903], ["O", 0.6525, 0.5785, 0.8303], ["O", 0.3415, 0.1753, 0.6312], ["O", 0.8266, 0.6608, 0.9631], ["Mg", 0.3643, 0.7772, 0.7172], ["O", 0.6909, 0.7805, 0.6868], ["O", 0.8449, 0.3479, 0.6837], ["O", 0.5462, 0.514, 0.7421], ["Mg", 0.4578, 0.3918, 0.819], ["Mg", 0.3224, 0.1992, 0.8854], ["O", 0.41, 0.7901, 0.8213], ["O", 0.7158, 0.5158, 0.6954], ["Mg", 0.6679, 0.1428, 0.9386], ["O", 0.6685, 0.0163, 0.6798], ["O", 0.7153, 0.9063, 0.8454], ["O", 0.973, 0.6269, 0.91], ["O", 0.1227, 0.3425, 0.6839], ["Mg", 0.808, 0.0153, 0.8117], ["Mg", 0.3379, 0.3486, 0.9452], ["O", 0.3278, 0.3748, 0.9022], ["Hf", 0.6315, 0.2751, 0.8784], ["Mg", 0.0544, 0.9139, 0.7151], ["Mg", 0.4989, 0.34, 0.6545], ["Hf", 0.8662, 0.8199, 0.7749], ["O", 0.4802, 0.3161, 0.8568], ["O", 0.6861, 0.8344, 0.631], ["O", 0.5273, 0.0716, 0.8561], ["O", 0.2404, 0.0999, 0.7272], ["O", 0.8431, 0.8357, 0.9043], ["Mg", 0.2282, 0.2703, 0.7109], ["Mg", 0.4308, 0.9458, 0.8928], ["O", 0.351, 0.7318, 0.9095], ["Mg", 0.2198, 0.7325, 0.6608], ["O", 0.1125, 0.4776, 0.9149], ["O", 0.3358, 0.6686, 0.6328], ["O", 0.1906, 0.8492, 0.6321], ["Hf", 0.5685, 0.7157, 0.8261], ["O", 0.9049, 0.4651, 0.7411], ["O", 0.0834, 0.5872, 0.6871], ["O", 0.273, 0.9969, 0.8146], ["O", 0.3559, 0.2712, 0.7845], ["O", 0.5946, 0.2444, 0.7363], ["O", 0.826, 0.6122, 0.7726], ["O", 0.8344, 0.6659, 0.6329], ["O", 0.4914, 0.9981, 0.9628], ["Hf", 0.788, 0.4903, 0.9355], ["O", 0.5027, 0.502, 0.9635], ["O", 0.1736, 0.8319, 0.9646], ["O", 0.424, 0.0254, 0.7695], ["O", 0.8074, 0.4083, 0.8545], ["O", 0.9704, 0.7692, 0.6824], ["Hf", 0.0531, 0.4319, 0.7171], ["O", 0.3996, 0.6608, 0.6865], ["Mg", 0.5539, 0.5861, 0.702], ["Hf", 0.2952, 0.5382, 0.8901], ["Hf", 0.771, 0.9739, 0.7119], ["Mg", 0.0945, 0.9599, 0.8339], ["O", 0.5134, 0.0045, 0.6321], ["Hf", 0.3063, 0.483, 0.6595], ["Mg", 0.8304, 0.8408, 0.9464], ["O", 0.6722, 0.0853, 0.7978], ["O", 0.9937, 0.5098, 0.9631], ["O", 0.3982, 0.3959, 0.6846], ["O", 0.795, 0.3173, 0.9113], ["O", 0.1922, 0.636, 0.7405], ["O", 0.6951, 0.8216, 0.7903], ["Hf", 0.463, 0.9912, 0.8169], ["Mg", 0.575, 0.5195, 0.8735], ["O", 0.8343, 0.1593, 0.7352], ["Mg", 0.2296, 0.5904, 0.8203], ["Mg", 0.5436, 0.8292, 0.6588], ["O", 0.1652, 0.3366, 0.6295], ["O", 0.8725, 0.886, 0.7358], ["O", 0.9784, 0.7626, 0.8504], ["O", 0.5005, 0.6515, 0.8698]]}, "structure_after_r2scan": {"lattice_angstrom": [[9.228, 5.328, 0.0], [-9.228, 5.328, 0.0], [0.0, 0.0, 45.984]], "sites_fractional": [["Si", 0.0019, 0.505, 0.5967], ["Si", 0.1719, 0.8366, 0.5968], ["Si", 0.0013, 0.0014, 0.5953], ["Si", 0.167, 0.3337, 0.5942], ["Si", 0.3343, 0.6673, 0.5964], ["Si", 0.3352, 0.1682, 0.5963], ["Si", 0.4982, 0.5004, 0.5964], ["Si", 0.672, 0.8341, 0.5958], ["Si", 0.5043, 0.001, 0.5961], ["Si", 0.6704, 0.3374, 0.5961], ["Si", 0.834, 0.6647, 0.5963], ["Si", 0.8365, 0.1693, 0.5956], ["C", 0.1694, 0.669, 0.5828], ["C", 0.3371, 0.0021, 0.5825], ["C", 0.1682, 0.1669, 0.582], ["C", 0.3341, 0.5019, 0.5821], ["C", 0.5028, 0.8332, 0.5831], ["C", 0.5024, 0.3358, 0.5829], ["C", 0.6676, 0.6655, 0.5828], ["C", 0.8352, 0.0021, 0.5819], ["C", 0.6691, 0.1692, 0.5828], ["C", 0.8351, 0.5013, 0.5823], ["C", 0.0017, 0.8333, 0.5833], ["C", 0.0012, 0.337, 0.5824], ["Si", 0.1672, 0.6669, 0.5415], ["Si", 0.334, 0.0003, 0.5415], ["Si", 0.1668, 0.1663, 0.5411], ["Si", 0.3336, 0.5006, 0.5411], ["Si", 0.5002, 0.833, 0.5415], ["Si", 0.5005, 0.3338, 0.5415], ["Si", 0.6667, 0.666, 0.5414], ["Si", 0.8335, 0.0004, 0.5411], ["Si", 0.6669, 0.1672, 0.5414], ["Si", 0.8335, 0.5002, 0.5412], ["Si", 0.0003, 0.8331, 0.5416], ["Si", 0.9999, 0.3342, 0.5412], ["C", 0.1667, 0.5, 0.5276], ["C", 0.3333, 0.8333, 0.5276], ["C", 0.1667, 1.0, 0.5276], ["C", 0.3333, 0.3333, 0.5276], ["C", 0.5, 0.6667, 0.5276], ["C", 0.5, 0.1667, 0.5276], ["C", 0.6667, 0.5, 0.5276], ["C", 0.8333, 0.8333, 0.5276], ["C", 0.6667, 1.0, 0.5276], ["C", 0.8333, 0.3333, 0.5276], ["C", 0.0, 0.6667, 0.5276], ["C", 0.0, 0.1667, 0.5276], ["Si", 0.1667, 0.5, 0.4864], ["Si", 0.3333, 0.8333, 0.4864], ["Si", 0.1667, 1.0, 0.4864], ["Si", 0.3333, 0.3333, 0.4864], ["Si", 0.5, 0.6667, 0.4864], ["Si", 0.5, 0.1667, 0.4864], ["Si", 0.6667, 0.5, 0.4864], ["Si", 0.8333, 0.8333, 0.4864], ["Si", 0.6667, 1.0, 0.4864], ["Si", 0.8333, 0.3333, 0.4864], ["Si", 0.0, 0.6667, 0.4864], ["Si", 0.0, 0.1667, 0.4864], ["C", 0.1667, 0.6667, 0.4727], ["C", 0.3333, 0.0, 0.4727], ["C", 0.1667, 0.1667, 0.4727], ["C", 0.3333, 0.5, 0.4727], ["C", 0.5, 0.8333, 0.4727], ["C", 0.5, 0.3333, 0.4727], ["C", 0.6667, 0.6667, 0.4727], ["C", 0.8333, 0.0, 0.4727], ["C", 0.6667, 0.1667, 0.4727], ["C", 0.8333, 0.5, 0.4727], ["C", 0.0, 0.8333, 0.4727], ["C", 0.0, 0.3333, 0.4727], ["Si", 0.1667, 0.6667, 0.4317], ["Si", 0.3333, 0.0, 0.4317], ["Si", 0.1667, 0.1667, 0.4317], ["Si", 0.3333, 0.5, 0.4317], ["Si", 0.5, 0.8333, 0.4317], ["Si", 0.5, 0.3333, 0.4317], ["Si", 0.6667, 0.6667, 0.4317], ["Si", 0.8333, 0.0, 0.4317], ["Si", 0.6667, 0.1667, 0.4317], ["Si", 0.8333, 0.5, 0.4317], ["Si", 0.0, 0.8333, 0.4317], ["Si", 0.0, 0.3333, 0.4317], ["C", 1.0, 0.5, 0.4181], ["C", 0.1667, 0.8333, 0.4181], ["C", 0.0, 0.0, 0.4181], ["C", 0.1667, 0.3333, 0.4181], ["C", 0.3333, 0.6667, 0.4181], ["C", 0.3333, 0.1667, 0.4181], ["C", 0.5, 0.5, 0.4181], ["C", 0.6667, 0.8333, 0.4181], ["C", 0.5, 1.0, 0.4181], ["C", 0.6667, 0.3333, 0.4181], ["C", 0.8333, 0.6667, 0.4181], ["C", 0.8333, 0.1667, 0.4181], ["Si", 1.0, 0.5, 0.3769], ["Si", 0.1667, 0.8333, 0.3769], ["Si", 0.0, 0.0, 0.3769], ["Si", 0.1667, 0.3333, 0.3769], ["Si", 0.3333, 0.6667, 0.3769], ["Si", 0.3333, 0.1667, 0.3769], ["Si", 0.5, 0.5, 0.3769], ["Si", 0.6667, 0.8333, 0.3769], ["Si", 0.5, 1.0, 0.3769], ["Si", 0.6667, 0.3333, 0.3769], ["Si", 0.8333, 0.6667, 0.3769], ["Si", 0.8333, 0.1667, 0.3769], ["C", 0.1667, 0.6667, 0.3632], ["C", 0.3333, 0.0, 0.3632], ["C", 0.1667, 0.1667, 0.3632], ["C", 0.3333, 0.5, 0.3632], ["C", 0.5, 0.8333, 0.3632], ["C", 0.5, 0.3333, 0.3632], ["C", 0.6667, 0.6667, 0.3632], ["C", 0.8333, 0.0, 0.3632], ["C", 0.6667, 0.1667, 0.3632], ["C", 0.8333, 0.5, 0.3632], ["C", 0.0, 0.8333, 0.3632], ["C", 0.0, 0.3333, 0.3632], ["H", 0.1667, 0.6667, 0.3399], ["H", 0.3333, 0.0, 0.3399], ["H", 0.1667, 0.1667, 0.3399], ["H", 0.3333, 0.5, 0.3399], ["H", 0.5, 0.8333, 0.3399], ["H", 0.5, 0.3333, 0.3399], ["H", 0.6667, 0.6667, 0.3399], ["H", 0.8333, 0.0, 0.3399], ["H", 0.6667, 0.1667, 0.3399], ["H", 0.8333, 0.5, 0.3399], ["H", 0.0, 0.8333, 0.3399], ["H", 0.0, 0.3333, 0.3399], ["Si", 0.9958, 0.4996, 0.0004], ["Si", 0.1637, 0.8307, 0.0007], ["Si", 0.9997, 0.9992, 0.9987], ["Si", 0.1661, 0.3321, 1.0], ["Si", 0.3278, 0.6634, 0.0002], ["Si", 0.3304, 0.1678, 0.9998], ["Si", 0.5008, 0.501, 0.9986], ["Si", 0.6644, 0.8316, 0.0003], ["Si", 0.4958, 0.9971, 0.9997], ["Si", 0.6625, 0.3281, 0.0002], ["Si", 0.8303, 0.6636, 0.0001], ["Si", 0.8306, 0.163, 0.9995], ["C", 0.1626, 0.664, 0.014], ["C", 0.3308, 0.9995, 0.0131], ["C", 0.1645, 0.1656, 0.0137], ["C", 0.3327, 0.4997, 0.0133], ["C", 0.4964, 0.831, 0.0132], ["C", 0.4988, 0.3326, 0.0133], ["C", 0.6661, 0.666, 0.0135], ["C", 0.832, 0.9986, 0.0134], ["C", 0.6634, 0.1626, 0.0133], ["C", 0.8293, 0.497, 0.0134], ["C", 0.9975, 0.8306, 0.0133], ["C", 0.9978, 0.3327, 0.0129], ["Si", 0.1657, 0.6658, 0.0549], ["Si", 0.333, 0.0002, 0.0545], ["Si", 0.1661, 0.1663, 0.0545], ["Si", 0.3335, 0.4999, 0.0544], ["Si", 0.4995, 0.833, 0.0545], ["Si", 0.4997, 0.3333, 0.0544], ["Si", 0.6666, 0.6664, 0.0545], ["Si", 0.8333, 0.9998, 0.0544], ["Si", 0.6658, 0.1655, 0.0545], ["Si", 0.8326, 0.4996, 0.0547], ["Si", 0.9993, 0.8329, 0.0545], ["Si", 0.9997, 0.3332, 0.0544], ["C", 0.1667, 0.5, 0.0683], ["C", 0.3333, 0.8333, 0.0683], ["C", 0.1667, 1.0, 0.0683], ["C", 0.3333, 0.3333, 0.0683], ["C", 0.5, 0.6667, 0.0683], ["C", 0.5, 0.1667, 0.0683], ["C", 0.6667, 0.5, 0.0683], ["C", 0.8333, 0.8333, 0.0683], ["C", 0.6667, 1.0, 0.0683], ["C", 0.8333, 0.3333, 0.0683], ["C", 0.0, 0.6667, 0.0683], ["C", 0.0, 0.1667, 0.0683], ["Si", 0.1667, 0.5, 0.1095], ["Si", 0.3333, 0.8333, 0.1095], ["Si", 0.1667, 1.0, 0.1095], ["Si", 0.3333, 0.3333, 0.1095], ["Si", 0.5, 0.6667, 0.1095], ["Si", 0.5, 0.1667, 0.1095], ["Si", 0.6667, 0.5, 0.1095], ["Si", 0.8333, 0.8333, 0.1095], ["Si", 0.6667, 1.0, 0.1095], ["Si", 0.8333, 0.3333, 0.1095], ["Si", 0.0, 0.6667, 0.1095], ["Si", 0.0, 0.1667, 0.1095], ["C", 0.1667, 0.6667, 0.1232], ["C", 0.3333, 0.0, 0.1232], ["C", 0.1667, 0.1667, 0.1232], ["C", 0.3333, 0.5, 0.1232], ["C", 0.5, 0.8333, 0.1232], ["C", 0.5, 0.3333, 0.1232], ["C", 0.6667, 0.6667, 0.1232], ["C", 0.8333, 0.0, 0.1232], ["C", 0.6667, 0.1667, 0.1232], ["C", 0.8333, 0.5, 0.1232], ["C", 0.0, 0.8333, 0.1232], ["C", 0.0, 0.3333, 0.1232], ["Si", 0.1667, 0.6667, 0.1643], ["Si", 0.3333, 0.0, 0.1643], ["Si", 0.1667, 0.1667, 0.1643], ["Si", 0.3333, 0.5, 0.1643], ["Si", 0.5, 0.8333, 0.1643], ["Si", 0.5, 0.3333, 0.1643], ["Si", 0.6667, 0.6667, 0.1643], ["Si", 0.8333, 0.0, 0.1643], ["Si", 0.6667, 0.1667, 0.1643], ["Si", 0.8333, 0.5, 0.1643], ["Si", 0.0, 0.8333, 0.1643], ["Si", 0.0, 0.3333, 0.1643], ["C", 1.0, 0.5, 0.1778], ["C", 0.1667, 0.8333, 0.1778], ["C", 0.0, 0.0, 0.1778], ["C", 0.1667, 0.3333, 0.1778], ["C", 0.3333, 0.6667, 0.1778], ["C", 0.3333, 0.1667, 0.1778], ["C", 0.5, 0.5, 0.1778], ["C", 0.6667, 0.8333, 0.1778], ["C", 0.5, 1.0, 0.1778], ["C", 0.6667, 0.3333, 0.1778], ["C", 0.8333, 0.6667, 0.1778], ["C", 0.8333, 0.1667, 0.1778], ["Si", 1.0, 0.5, 0.219], ["Si", 0.1667, 0.8333, 0.219], ["Si", 0.0, 0.0, 0.219], ["Si", 0.1667, 0.3333, 0.219], ["Si", 0.3333, 0.6667, 0.219], ["Si", 0.3333, 0.1667, 0.219], ["Si", 0.5, 0.5, 0.219], ["Si", 0.6667, 0.8333, 0.219], ["Si", 0.5, 1.0, 0.219], ["Si", 0.6667, 0.3333, 0.219], ["Si", 0.8333, 0.6667, 0.219], ["Si", 0.8333, 0.1667, 0.219], ["C", 0.1667, 0.6667, 0.2327], ["C", 0.3333, 0.0, 0.2327], ["C", 0.1667, 0.1667, 0.2327], ["C", 0.3333, 0.5, 0.2327], ["C", 0.5, 0.8333, 0.2327], ["C", 0.5, 0.3333, 0.2327], ["C", 0.6667, 0.6667, 0.2327], ["C", 0.8333, 0.0, 0.2327], ["C", 0.6667, 0.1667, 0.2327], ["C", 0.8333, 0.5, 0.2327], ["C", 0.0, 0.8333, 0.2327], ["C", 0.0, 0.3333, 0.2327], ["H", 0.1667, 0.6667, 0.256], ["H", 0.3333, 0.0, 0.256], ["H", 0.1667, 0.1667, 0.256], ["H", 0.3333, 0.5, 0.256], ["H", 0.5, 0.8333, 0.256], ["H", 0.5, 0.3333, 0.256], ["H", 0.6667, 0.6667, 0.256], ["H", 0.8333, 0.0, 0.256], ["H", 0.6667, 0.1667, 0.256], ["H", 0.8333, 0.5, 0.256], ["H", 0.0, 0.8333, 0.256], ["H", 0.0, 0.3333, 0.256], ["O", 0.2118, 0.8652, 0.9103], ["O", 0.5095, 0.1782, 0.6762], ["O", 0.3271, 0.8899, 0.6894], ["Mg", 0.4131, 0.083, 0.7113], ["Hf", 0.2601, 0.0495, 0.7734], ["Mg", 0.0016, 0.3293, 0.9465], ["O", 0.4549, 0.1305, 0.9079], ["O", 0.9828, 0.9748, 0.8017], ["Mg", 0.3562, 0.4299, 0.7664], ["O", 0.0013, 0.5242, 0.6321], ["O", 0.131, 0.0228, 0.8733], ["O", 0.5673, 0.9036, 0.7341], ["Hf", 0.6969, 0.4457, 0.7365], ["Hf", 0.0385, 0.6297, 0.7652], ["O", 0.1549, 0.4944, 0.8586], ["O", 0.3177, 0.6716, 0.9643], ["O", 0.6775, 0.3442, 0.6326], ["Mg", 0.3249, 0.0145, 0.9436], ["Mg", 0.9658, 0.4474, 0.883], ["O", 0.3291, 0.172, 0.9641], ["O", 0.1878, 0.3705, 0.7399], ["O", 0.0624, 0.5837, 0.8038], ["O", 0.3785, 0.5139, 0.8075], ["O", 0.6609, 0.828, 0.9647], ["Hf", 0.856, 0.8332, 0.6583], ["O", 0.9538, 0.0207, 0.6864], ["O", 0.6108, 0.9605, 0.9111], ["Hf", 0.163, 0.6759, 0.9353], ["Hf", 0.6888, 0.1829, 0.6599], ["Hf", 0.8945, 0.543, 0.6676], ["O", 0.4793, 0.4909, 0.6324], ["O", 0.9926, 0.0025, 0.6311], ["O", 0.0796, 0.8399, 0.7605], ["Mg", 0.5007, 0.8198, 0.9438], ["O", 0.1672, 0.3334, 0.9644], ["O", 0.8315, 0.1702, 0.9639], ["Mg", 0.0066, 0.1766, 0.6542], ["Mg", 0.3518, 0.0142, 0.6523], ["Hf", 0.0145, 0.8227, 0.8908], ["O", 0.8402, 0.1744, 0.6315], ["O", 0.6706, 0.3229, 0.9642], ["O", 0.9961, 0.9897, 0.9639], ["Mg", 0.6903, 0.8651, 0.8871], ["Mg", 0.8378, 0.5623, 0.8327], ["Hf", 0.642, 0.0882, 0.7557], ["O", 0.6526, 0.448, 0.9034], ["O", 0.6429, 0.5599, 0.8317], ["O", 0.3416, 0.1704, 0.6315], ["O", 0.825, 0.655, 0.9633], ["Mg", 0.363, 0.7653, 0.7171], ["O", 0.6903, 0.7717, 0.6871], ["O", 0.8427, 0.3395, 0.6836], ["O", 0.5417, 0.4973, 0.7424], ["Mg", 0.4537, 0.3748, 0.8193], ["Mg", 0.3147, 0.1829, 0.8857], ["O", 0.4057, 0.7737, 0.8223], ["O", 0.714, 0.5053, 0.6956], ["Mg", 0.6671, 0.1336, 0.939], ["O", 0.6716, 0.0111, 0.6798], ["O", 0.7108, 0.8895, 0.8458], ["O", 0.969, 0.6172, 0.9101], ["O", 0.1228, 0.3343, 0.6841], ["Mg", 0.8023, 0.9973, 0.8119], ["Mg", 0.3378, 0.3436, 0.9455], ["O", 0.334, 0.3721, 0.9017], ["Hf", 0.6268, 0.2626, 0.879], ["Mg", 0.0467, 0.9074, 0.7145], ["Mg", 0.4993, 0.3334, 0.6546], ["Hf", 0.8617, 0.8049, 0.775], ["O", 0.4716, 0.2983, 0.8573], ["O", 0.6851, 0.8304, 0.6313], ["O", 0.5225, 0.058, 0.8559], ["O", 0.2378, 0.0873, 0.7271], ["O", 0.8376, 0.8227, 0.9049], ["Mg", 0.2278, 0.2611, 0.711], ["Mg", 0.4268, 0.9349, 0.8929], ["O", 0.3455, 0.723, 0.9096], ["Mg", 0.2148, 0.7239, 0.6602], ["O", 0.1086, 0.4675, 0.9155], ["O", 0.3362, 0.6637, 0.6332], ["O", 0.1899, 0.8456, 0.6321], ["Hf", 0.5636, 0.6995, 0.8269], ["O", 0.9018, 0.4505, 0.7411], ["O", 0.0818, 0.5795, 0.6871], ["O", 0.268, 0.9809, 0.8147], ["O", 0.3532, 0.2544, 0.7848], ["O", 0.5911, 0.2297, 0.7371], ["O", 0.8205, 0.5971, 0.7724], ["O", 0.8325, 0.6605, 0.6328], ["O", 0.4906, 0.9932, 0.9631], ["Hf", 0.7845, 0.4832, 0.9361], ["O", 0.5019, 0.4991, 0.9636], ["O", 0.1719, 0.8265, 0.9648], ["O", 0.4193, 0.0058, 0.7694], ["O", 0.8025, 0.3935, 0.8549], ["O", 0.9666, 0.7594, 0.6825], ["Hf", 0.0537, 0.4242, 0.717], ["O", 0.401, 0.6501, 0.6873], ["Mg", 0.5532, 0.5757, 0.7024], ["Hf", 0.2881, 0.53, 0.8904], ["Hf", 0.7701, 0.9649, 0.712], ["Mg", 0.0892, 0.9455, 0.8339], ["O", 0.5139, 0.0014, 0.6321], ["Hf", 0.3075, 0.4756, 0.6594], ["Mg", 0.8287, 0.8355, 0.947], ["O", 0.6669, 0.069, 0.7983], ["O", 0.9914, 0.505, 0.9634], ["O", 0.3966, 0.386, 0.6847], ["O", 0.7904, 0.3064, 0.9117], ["O", 0.1899, 0.6255, 0.7404], ["O", 0.6879, 0.8013, 0.7907], ["Hf", 0.4577, 0.9739, 0.817], ["Mg", 0.5446, 0.4913, 0.8769], ["O", 0.832, 0.1456, 0.7364], ["Mg", 0.2263, 0.5737, 0.8201], ["Mg", 0.5418, 0.8223, 0.6593], ["O", 0.1643, 0.3314, 0.6297], ["O", 0.8675, 0.8751, 0.7365], ["O", 0.9728, 0.748, 0.8507], ["O", 0.4966, 0.6432, 0.8712]]}, "definitions": "The barrier for holes is the channel's valence edge less the insulator's, and that for electrons is the insulator's conduction edge less the channel's. By our own rule, the glass's valence edge passes over one filled level for every 20 anions, which in oxides usually puts it 0.2 to 0.7 eV under the highest, and with nitrogen can put it further. Its conduction edge passes over up to as many empty levels that are spread over fewer than ten atoms.", "notes_on_the_results": {"known_limit": "Against 12 measured cases on GaN and SiC, ten of this method's conduction edges were within about 0.8 eV, as often high as low. MgO's was about 3 eV too low, and that of an oxide of Al and Ti 1.5 eV too high. So a change in the barrier for electrons between insulators was no better than predicting none. "}, "run_times": ["r²SCAN and HSE06 on the channel's crystal (8 atoms): 8 s on 16 vCPUs (Intel Xeon).", "melt, quench and vibrations of the glass with PET-MAD, 6 runs (113 atoms): 3,678 to 3,972 s each on 4 vCPUs (AMD EPYC).", "r²SCAN relaxation of the glass in the DFT code, 6 runs (113 atoms): 161 to 482 s each on 16 vCPUs (AMD EPYC, Intel Xeon).", "levels of the glass in the DFT code, once with HSE06 and twice with dielectric-dependent PBE0, 6 runs (113 atoms): 420 to 601 s each on 16 vCPUs (AMD EPYC).", "melt and quench of the insulator on the channel with PET-MAD, 10 runs (288 atoms): 984 to 3,039 s each on 16 vCPUs (AMD EPYC).", "r²SCAN relaxation of the stack in the DFT code, 10 runs (384 atoms): 205 to 358 s each on 16 vCPUs (AMD EPYC, Intel Xeon)."]}